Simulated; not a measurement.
{"formula": "Sc2Pd2Ge", "space_group": "C2/c", "property": "orbital make-up of the electronic states", "method": {"name": "r²SCAN, with Löwdin's projections of the states", "program": "our DFT code", "known_error": "In our tests on 61 crystals, our DFT code and VASP agreed within 0.05 eV on a centre and 1 point on a share nine times in ten, but another choice of orbitals often changes a share by 10 to 60% of itself, and typically moves a centre by 0.1 eV, or by 0.3 for an early metal's d and 0.7 for a metal's p."}, "notes": ["Our DFT code projects the states on free atoms' orbitals, made orthogonal by Löwdin's method, and our own script averages over energy, so counts and shares are approximate.", "A shell's centre is the mean energy of the middle 80% of its filled states, over all its element's atoms, and its marks are the means around their 10% and 90% points. Its count includes its share of the bonds, so a formally empty shell has one too.", "Energies are from the Fermi level, and states are counted down to −12 eV, or −17 for Sc 3d, Ge 4s and Ge 4p. A shell may have gaps between its marks, so its centre is a mean and needn't be a level. Weight in a distant band can pull a mark far out, and the centre too.", "Densities of states are of both spins, and are converged to about 5%, except beside narrow peaks and in dips. Those at the Fermi level are averaged over about 0.1 eV, so beside a steep edge they take in its tail.", "The rest of the states lies in shells that aren't named, such as most elements' outer s, or in no orbital, as between the atoms. Most metals' empty p shells aren't projected on, so their neighbours' counts and shares take in part of that weight.", "The d shell of Sc is wide enough to take in part of the neighbours' states, so its weight in the filled states and at the Fermi level can be too high."], "structure": {"cell": {"a": 9.147, "b": 5.829, "c": 7.054, "beta": 110.22}, "sites": [["Sc", "8f", 0.1649, 0.11, 0.1583], ["Pd", "8f", 0.1142, 0.373, 0.4623], ["Ge", "4e", 0, 0.7342, 0.25]], "relaxed_in": "r²SCAN", "starting_structure": "a calculated one from the Alexandria database"}, "values": {"filled_shells": {"Sc 3d": {"electrons_per_atom": 1.7, "centre_eV": -2.18, "lower_mark_eV": -5.1, "upper_mark_eV": -0.3}, "Pd 4d": {"electrons_per_atom": 9.3, "centre_eV": -3.56, "lower_mark_eV": -4.9, "upper_mark_eV": -2.1}, "Ge 4s": {"electrons_per_atom": 1.4, "centre_eV": -9.03, "lower_mark_eV": -9.9, "upper_mark_eV": -3.5}, "Ge 4p": {"electrons_per_atom": 3.3, "centre_eV": -3.02, "lower_mark_eV": -5.3, "upper_mark_eV": -0.6}}, "states_at_the_fermi_level_per_eV_per_atom": 0.42, "mean_states_per_eV_per_atom_in_ranges_from_the_fermi_level": {"−1.5 to 0 eV": 0.54, "−0.3 to 0 eV": 0.54, "0 to 0.3 eV": 0.42, "0 to 1.5 eV": 0.71}, "shares_at_the_fermi_level_percent": {"Sc 3d": 57, "Ge 4p": 13, "Pd 4d": 12, "Ge 4s": 1, "the rest": 17}, "states_at_the_fermi_level_per_eV_per_atom_of_its_element": {"Sc 3d": 0.6, "Pd 4d": 0.12, "Ge 4s": 0.013, "Ge 4p": 0.28}}, "ground_state": {"method": "r²SCAN", "program": "our DFT code", "energy_above_hull_meV_per_atom": 40, "magnetic_order": "none"}, "notes_on_the_results": {"notes": ["Within 1.5 eV of the Fermi level the density of states, per eV and atom and averaged over about 0.1 eV, is highest (0.99) at the upper end of that range. Within 1.5 eV of the Fermi level it is lowest (0.40) at −0.40 eV."]}, "run_times": {"this_property": ["Our DFT code, r²SCAN single point with density of states (10 atoms, 384 k-points, 1,960-point k-mesh for the density of states): 43 s on 16 vCPUs (AMD EPYC)."]}}